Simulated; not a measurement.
{"property": "binding of a point defect to a dislocation", "host": "InP", "host_structure": "zinc-blende", "dislocation": "perfect 60° dislocation", "burgers_vector": "1/2⟨110⟩, 4.18 Å long", "line": "⟨110⟩", "glide_plane": "{111}", "core": "P core", "form": "glide set, with a 5/7 ring and a single period (rings as seen along the line)", "defect": "Ga in place of In", "series": ["Substitutes for In, and its vacancy, at the perfect 60° dislocation (P core) in InP, by defect", "Ga in place of In at the dislocations of InP, by dislocation"], "definition": "The defect's energy in the perfect crystal less that at its best place found at the core, each over the same cell without it, so that a positive value means attraction. The defect is defined by the atoms added and removed, and may take any shape. The main value has the Fermi level 63% of the way up each method's own gap, which is about as near to the middle as the clean cores stay neutral in HSE06, and on each side the charge that HSE06 makes stable there, among those found. The cores' own bands keep their filling.", "cell": "A periodic cell of 576 atoms, 16.7 Å long along the line, has two straight dislocations of opposite sign. Each lies 20 Å from the nearest other, and the cell was strained to cancel its mean stress, except along the line. They were begun undissociated, and the cell is too small for widely split partials. The two cores are chemically unlike, and can carry opposite charges, which shifts each one's electrostatic potential. One dislocation takes the defect.", "method": "Plane-wave PAW DFT in our DFT code, at 0 K, with no vibrations or spin–orbit coupling. Every run has a cutoff of 330 eV (the middle of its fade, and below the program's default for many elements) and Gaussian smearing of 0.01 eV. r²SCAN relaxed the structures, at its own lattice. The values in HSE06 and a dielectric-dependent r²SCAN hybrid (10.3% exact exchange, which is 1/ε∞ in r²SCAN) are single points on those. Each supercell's energy follows our DFT code's search for lower electronic states, magnetic ones included. The reference is a perfect supercell of 576 atoms with the same length along the line. Forces are under 0.02 eV/Å, at the k-point (¼, ¼, ¼). Charged cells have Kumagai and Oba's correction, with r²SCAN's static permittivity (a mean of 12.7), and the two cells are aligned by the potential at the atoms farthest from the cores. A charge counts only where our own test finds its carriers bound to the defect, and not spread through the cell or along a core. A carrier that only a hybrid's own relaxation would trap is missed.", "search": "At the core the learned potential PET-MAD made 57 relaxations, from unlike sites and from random leaps. At each charge of the main search another learned potential relaxed 37 starts. DFT relaxed 22 structures: the lowest of those and some sites picked for their strain or bonding, and at other charges its own lowest and some with a bond opened. The perfect crystal was searched likewise, with 3 in DFT.", "known_errors": "This kind of calculation missed its small check against measurements. In Si, r²SCAN binds neutral O 44% and neutral B 90% more strongly than measured, and neutral Au 53% more weakly, though measurements average over sites. A weaker check of sites, mostly against images of nitride alloys, passed with 9 of 10: in eight cases in GaN, AlN and diamond (four from one experiment) r²SCAN puts the solute on the observed side of the core, as its size alone would, and in GaN it picks the dislocation that gathers more Al, but not the one that gathers more Mg. Binding energies in other hosts, and the charge levels, are unchecked. In 15 repeats, a cell with 1.8 times the atoms changed r²SCAN's binding by 0.025 eV (3%) on average, and by up to 0.08 eV (20%) for a charged dopant in GaAs. In 5, a longer line changed it by 0.016 eV (1%) on average. In 29 random cases, two searches from different seeds, one twice as wide and neither with exchanges of atoms, gave main values within 0.05 eV in 25. For a vacancy and an interstitial in SiC they differed by 0.6 and 0.7 eV (19 and 66%). In 6 cases the energy at some charge differed by over 0.1 eV, so the other charges and the levels are less sure. On 67 bindings in 14 semiconductors, r²SCAN in VASP differed by 0.024 eV (2%) on average, and at most by 0.18 eV (43%), for Cu in InP. That leaves out five in which VASP ended in another spin state, and those in which it gave no value. In 58 tests of r²SCAN, PBEsol and RPBE on small cells, these settings gave forces within 0.5% of those at 600 eV with the default cores.", "charge": {"at_the_core": 0, "in_the_perfect_crystal": 0}, "binding_energy_eV": {"r²SCAN": 0.22, "HSE06": 0.23, "dielectric-dependent r²SCAN hybrid": 0.24}, "by_charge": {"+2": {"r²SCAN at the core": "4 P at 2.33–2.41 Å, 0.0 μB", "r²SCAN in the perfect crystal": "leaves holes in a band"}, "+1": {"r²SCAN at the core": "4 P at 2.33–2.40 Å, 1.0 μB", "r²SCAN in the perfect crystal": "not calculated"}, "0": {"r²SCAN at the core": "4 P at 2.32–2.43 Å, 0.0 μB", "r²SCAN in the perfect crystal": "4 P at 2.40–2.41 Å, 0.0 μB"}, "−2": {"r²SCAN at the core": "leaves electrons in a band", "r²SCAN in the perfect crystal": "leaves electrons in a band"}}, "charge_levels": {"about": "Transitions between the charges that count, in eV above the perfect crystal's valence edge, so with no shallow, hydrogen-like ones. HSE06 has only the charges that r²SCAN makes stable, or nearly so, in or near its gap, at the core or in the crystal. The core's are given only within the window in which the clean core stays neutral, as judged by the clean array's bands and by opening or forming a bond to trap two carriers, with like trials of one.", "r²SCAN": {"crystal's_gap": 1.03, "in_the_perfect_crystal": "none found", "window": [0.53, 0.89], "at_the_core": {"+2/0": 0.57}, "binding_eV_with_the_Fermi_level_at_the_window's_ends": [0.22]}, "HSE06": {"crystal's_gap": 1.36, "in_the_perfect_crystal": "none found", "window": [0.81, 1.2], "at_the_core": {"+2/0": 0.85}, "binding_eV_with_the_Fermi_level_at_the_window's_ends": [0.23]}}, "by_place": {"about": "r²SCAN's binding at each unlike place that it relaxed, with the charge 0 there and in the perfect crystal.", "columns": ["x from the core's middle (Å)", "y", "the clean site's volume (% over the crystal's)", "nearest atoms", "binding (eV)"], "rows": [[-1.7, -2.5, -4.9, "4 P at 2.32–2.43 Å"], [1.6, -2.5, -6.5, "4 P at 2.34–2.40 Å", 0.21], [-5.1, -2.3, -2.8, "4 P at 2.34–2.44 Å", 0.07], [-8.4, 11.4, 0.0, "4 P at 2.40–2.41 Å", 0.0, "between the dislocations"], [-1.9, 1.0, -2.5, "4 P at 2.36–2.52 Å", -0.09], [-1.7, -2.5, -4.9, "4 P at 2.33–2.43 Å", -0.16], [1.5, -2.5, -6.5, "4 P at 2.34–2.42 Å", -0.27], [1.6, -2.6, -6.5, "4 P at 2.34–2.39 Å", -0.28], [1.4, 4.3, 8.2, "4 P at 2.42–2.55 Å", -0.41]]}, "structures_in_r²SCAN": {"about": "Of the main states. Atoms are given in Å from the guest, with z along the line, and at the core y normal to {111}. The crystal's nearest neighbours are 2.56 Å apart. A Löwdin charge depends on its basis, and suits only a comparison of the two places.", "clean_core": {"period_ang": 4.18, "in_8.35_ang_of_line": {"rings_of_3_4_5_or_7_atoms": {"5": 2, "7": 6}, "atoms_without_their_four_usual_neighbours": {"P bonded to 2 In and 1 P": 2, "P bonded to 3 In and 1 P": 2}}, "shortest_and_longest_bonds_ang": {"In–P": [2.49, 2.72], "P–P": [2.21, 2.21]}, "least_and_greatest_bond_angle_deg": [83, 136]}, "at_the_core": {"ang_from_the_core's_middle": 3.0, "side": "the extra half-plane's (compressed)", "clean_site's_Voronoi_volume_percent_over_the_crystal's": -4.9, "clean_site's_neighbours": {"P": 4}, "electron's_potential_energy_at_the_clean_site_over_the_far_atoms'_eV": 0.25, "nearest_atoms": "4 P at 2.32–2.43 Å", "ang_off_its_site": 0.06, "host_atoms_that_moved_over_0.3_bonds": 0, "Lowdin_charge_e": 0.13, "moment_added_to_the_cell_muB": 0.0, "atoms": ["Ga 0.00 0.00 0.00", "P 0.95 -0.90 1.92", "P -2.26 -0.64 0.04", "P 0.95 -0.86 -2.02", "P 0.65 2.32 0.30", "In 3.24 0.10 1.66", "P 2.57 2.53 1.41", "In -3.40 0.27 -2.00", "In -0.25 3.55 -1.78", "In 1.02 -3.39 1.85", "In -3.40 0.28 2.12", "In -2.48 -3.19 -0.08", "In 3.23 0.14 -2.46", "In -0.02 0.03 4.10", "In -0.02 0.04 -4.16", "In 1.02 -3.35 -2.28", "In -0.22 3.55 2.35", "P -2.78 2.77 -1.82", "P 4.43 -0.76 -0.43", "P -2.76 2.77 2.36", "P 2.62 2.60 -2.72"]}, "in_the_perfect_crystal": {"nearest_atoms": "4 P at 2.40–2.41 Å", "ang_off_its_site": 0.0, "host_atoms_that_moved_over_0.3_bonds": 0, "Lowdin_charge_e": 0.15, "moment_added_to_the_cell_muB": 0.0, "relaxation_volume_from_the_cell's_pressure_ang3": -12.1, "atoms": ["Ga 0.00 0.00 0.00", "P 0.00 2.40 0.00", "P -2.27 -0.80 0.00", "P 1.13 -0.80 1.97", "P 1.13 -0.80 -1.97", "In 3.57 0.00 2.06", "In -1.19 3.37 2.07", "In 1.19 -3.37 2.06", "In -1.19 3.37 -2.07", "In -3.57 0.00 2.07", "In 3.57 0.00 -2.06", "In 2.38 3.37 0.00", "In 1.19 -3.37 -2.06", "In -3.57 0.00 -2.07", "In -2.38 -3.37 0.00", "In 0.00 0.00 4.14", "In 0.00 0.00 -4.14"]}}, "run_times": ["r²SCAN relaxation of the host alone in the dipole's cell, with a search for lower electronic states, in our DFT code (576 atoms): 53 s on one H200.", "a search of a defect's sites and shapes, with the learned potential PET-MAD, 2 runs (576 atoms): 143 to 212 s each on 16 vCPUs (AMD EPYC, Intel Xeon).", "r²SCAN relaxation of the defect in the dipole's cell, with a search for lower electronic states, in our DFT code, 22 runs (576 atoms): 52 to 417 s each on one H100.", "relaxations with a learned potential, and not DFT, 7 runs (576 atoms): 3 to 15 s each on one shared H100.", "r²SCAN relaxation of the host after the guest has left, in the dipole's cell, with a search for lower electronic states, in our DFT code, 5 runs (576 atoms): 52 to 72 s each on one H100.", "HSE06 single point of the defect in the dipole's cell, with a search for lower electronic states, in our DFT code, 3 runs (576 atoms): 124 s each on one H100.", "HSE06 single point of the host alone in the dipole's cell, with a search for lower electronic states, in our DFT code (576 atoms): 116 s on one H100.", "r²SCAN relaxation of carriers that the clean core traps, in the dipole's cell, with a search for lower electronic states, in our DFT code (576 atoms): 379 s on one H200.", "HSE06 single point of carriers that the clean core traps, in the dipole's cell, with a search for lower electronic states, in our DFT code (576 atoms): 240 s on one H200.", "r²SCAN relaxation of carriers that the clean core traps, in the dipole's cell, with a search for lower electronic states, in our DFT code, 7 runs (576 atoms): 55 to 415 s each on one H100.", "HSE06 single point of carriers that the clean core traps, in the dipole's cell, with a search for lower electronic states, in our DFT code, 2 runs (576 atoms): 127 to 142 s each on one H100.", "dielectric-dependent r²SCAN hybrid single point of the defect in the dipole's cell, with a search for lower electronic states, in our DFT code (576 atoms): 160 s on one H100.", "dielectric-dependent r²SCAN hybrid single point of the host alone in the dipole's cell, with a search for lower electronic states, in our DFT code (576 atoms): 153 s on one H100.", "r²SCAN relaxation of the host alone in the perfect supercell, with a search for lower electronic states, in our DFT code (576 atoms): 46 s on one H100.", "r²SCAN relaxation of the defect in the perfect supercell, with a search for lower electronic states, in our DFT code, 3 runs (576 atoms): 48 to 62 s each on one H100.", "HSE06 single point of the defect in the perfect supercell, with a search for lower electronic states, in our DFT code (576 atoms): 122 s on one H100.", "HSE06 single point of the host alone in the perfect supercell, with a search for lower electronic states, in our DFT code (576 atoms): 111 s on one H200.", "dielectric-dependent r²SCAN hybrid single point of the defect in the perfect supercell, with a search for lower electronic states, in our DFT code (576 atoms): 165 s on one H100.", "dielectric-dependent r²SCAN hybrid single point of the host alone in the perfect supercell, with a search for lower electronic states, in our DFT code (576 atoms): 148 s on one H200."]}